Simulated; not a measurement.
{"formula": "FeP4", "space_group": "C2/c", "property": "lattice thermal conductivity", "of": {"temperature_K": 600}, "method": {"name": "the phonons' Boltzmann equation with three-phonon, four-phonon and isotope scattering, and wave-like tunnelling between branches, on forces from r²SCAN", "program": "The DFT code, phono3py 4.13 and FourPhonon 1.3, with our own scripts for the force constants", "known_error": "In our test of r²SCAN near 300 K on 44 crystals that are bonded in three dimensions, it lay typically 13% above single crystals' measured values and 50% above polycrystals', and one in ten was off by a factor of 2."}, "notes": ["The conductivity is a mean over directions, for the perfect lattice as it is at 0 K, whether or not that survives to this temperature.", "The force constants were fitted to the forces in 70 randomly displaced supercells, with Born charges found by perturbation theory with r²SCAN.", "The strongest bonds set the cubic forces' share, which says little of a loosely held atom.", "The carriers' medians are weighted by the heat that each mode carries, and that of the free path needn't be the product of the other two. These medians follow whichever modes still carry the heat, so more scattering can raise them.", "Branches are counted from the lowest at each wavevector.", "The phonons' mesh has 270 wavevectors, and a listed mode's share of the heat is that of all its equivalent wavevectors together. The modes nearest Γ also stand for the longer waves that the mesh misses, so their shares, and those of the lowest frequencies, depend on the mesh.", "Tunnelling between branches is in the conductivity, and is left out of the shares of the heat and of the medians.", "An element's sites are numbered in the order in which the structure lists them.", "Wavevectors q are in the reciprocal axes of the conventional cell.", "The remaining notes are on the crystal's structure and ground state.", "The gap in r²SCAN is typically 20 to 30% too narrow, by our tests."], "values": {"conductivity_W_per_m_K": 22, "conductivity_by_axis_W_per_m_K": {"a": 26, "b": 21, "c": 19}, "isotopically_pure_conductivity_W_per_m_K": 22, "conductivity_in_100_nm_grains_W_per_m_K": 14, "conductivity_by_axis_within_one_100_nm_grain_W_per_m_K": {"a": 16, "b": 13, "c": 12}, "frequency_below_which_heat_is_carried_in_100_nm_grains_cm-1": {"50%": 157, "90%": 273}, "percent_of_heat_by_the_lowest_three_branches_in_100_nm_grains": 46, "lattice_thermal_diffusivity_mm2_per_s": 8.1, "isochoric_heat_capacity_MJ_per_m3_K": 2.69, "heat_carriers": {"median_free_path_nm": 49, "median_speed_km_per_s": 4.6, "median_lifetime_ps": 10, "percent_of_heat_capacity_that_carries_half_the_heat": 1.9}, "frequency_below_which_heat_is_carried_cm-1": {"50%": 130, "90%": 245}, "percent_of_heat_by_frequency_cm-1": {"0 to 50": 10, "50 to 100": 25, "100 to 150": 27, "150 to 200": 21, "200 to 250": 9, "250 to 300": 5, "over 300": 4}, "percent_of_heat_by_branch": {"1": 28, "2": 17, "3": 14, "4": 9, "5": 6, "6": 3, "7 to 60": 23}, "modes_that_carry_the_most_heat": [{"branch": 1, "at": "q = (1/9, 1/5, 0)", "equivalent_wavevectors": 4, "frequency_cm-1": 47, "speed_km_per_s": 4.8, "lifetime_ps": 86, "percent_of_heat": 2.7}, {"branch": 1, "at": "q = (0, 1/5, 0)", "equivalent_wavevectors": 2, "frequency_cm-1": 29, "speed_km_per_s": 4.6, "lifetime_ps": 180, "percent_of_heat": 2.5}, {"branch": 1, "at": "q = (0, 0, 1/3)", "equivalent_wavevectors": 2, "frequency_cm-1": 47, "speed_km_per_s": 4.7, "lifetime_ps": 67, "percent_of_heat": 1.8}, {"branch": 1, "at": "q = (1/9, 0, 0)", "equivalent_wavevectors": 2, "frequency_cm-1": 38, "speed_km_per_s": 5.2, "lifetime_ps": 74, "percent_of_heat": 1.6}, {"branch": 2, "at": "q = (0, 0, 1/3)", "equivalent_wavevectors": 2, "frequency_cm-1": 51, "speed_km_per_s": 4.8, "lifetime_ps": 55, "percent_of_heat": 1.6}, {"branch": 2, "at": "q = (1/9, 1/5, 0)", "equivalent_wavevectors": 4, "frequency_cm-1": 54, "speed_km_per_s": 5.5, "lifetime_ps": 37, "percent_of_heat": 1.6}, {"branch": 3, "at": "q = (0, 1/5, 0)", "equivalent_wavevectors": 2, "frequency_cm-1": 55, "speed_km_per_s": 8.4, "lifetime_ps": 31, "percent_of_heat": 1.5}, {"branch": 1, "at": "q = (1/9, 1/5, 1/3)", "equivalent_wavevectors": 4, "frequency_cm-1": 70, "speed_km_per_s": 5.0, "lifetime_ps": 39, "percent_of_heat": 1.4}], "heat_capacity_weighted_anharmonic_linewidth_percent_of_frequency": 0.45, "cubic_forces_at_classical_thermal_displacements_percent_of_harmonic": 16, "four_phonon_percent_of_heat_carrying_phonons_scattering": 6, "tunnelling_percent_of_conductivity": 2}, "structure": {"cell": {"a": 5.044, "b": 10.38, "c": 11.067, "beta": 91.23}, "sites": [["Fe", "4c", 0.25, 0.25, 0], ["Fe", "4e", 0, 0.576, 0.25], ["P", "8f", 0.0395, 0.407, 0.5498], ["P", "8f", 0.0605, 0.1032, 0.5241], ["P", "8f", 0.2009, 0.0721, 0.7161], ["P", "8f", 0.201, 0.2326, 0.2075]], "relaxed_in": "r²SCAN", "starting_structure": "a measured one from the Crystallography Open Database"}, "ground_state": {"method": "r²SCAN", "program": "dft", "energy_above_hull_meV_per_atom": 0, "magnetic_order": "none"}, "notes_on_the_results": {"notes": ["The conductivity would be 8% higher without four-phonon scattering, and unchanged in the relaxation-time approximation.", "Our own correction for the longest sound waves, which phono3py's mesh samples poorly, gives 10% of the conductivity.", "The grains' walls are taken to scatter every phonon. The conductivity in grains includes 0.47 W/(m K) of tunnelling, which was calculated again with the walls' scattering added to the modes' widths. The values by axis within one grain include tunnelling.", "By the fitted force constants, the lowest optical mode at Γ is 128 cm⁻¹, moving the atoms mostly along a, with 70% of its kinetic energy on P (34% on P2 and 33% on P1) and 30% on Fe (30% on Fe1); and the lowest mode of the waves that double the cell, at q = (0, 0, 1/2), is 69 cm⁻¹, with 70% of its kinetic energy on P (19% on P4 and 18% on P3) and 30% on Fe (16% on Fe2 and 15% on Fe1). A mode can be low because its atoms are heavy, so these shares needn't show which atom is held most loosely.", "A separate calculation of its harmonic spectrum, by frozen waves, found no imaginary mode at its own wavevectors."]}, "run_times": {"this_property": ["Drawing of randomly displaced supercells: 2 s on 4 vCPUs (AMD EPYC).", "r²SCAN single point, 52 runs: from 18 s (60 atoms, 2×2×2 k-mesh) to 6.4 min (100 atoms, 2×2×2 k-mesh) on 4 vCPUs, summing to 63 min.", "r²SCAN single point, 15 runs: from 8 s (80 atoms, 6 k-points) to 41 s (100 atoms, 2×2×2 k-mesh) on 16 vCPUs, summing to 4.7 min.", "r²SCAN single point, 7 runs (100 atoms): from 3 s (2×2×2 k-mesh) to 4 s (8 k-points) on one H100 GPU, summing to 23 s.", "r²SCAN DFPT permittivity and Born charges with their ground state (20 atoms, 80 k-points, further k-points of its own for the field's response): 1.9 min on 16 vCPUs (Intel Xeon).", "phono3py and FourPhonon, phonon Boltzmann transport with three-phonon scattering and randomly sampled four-phonon processes, after a fit of force constants to given forces (20 atoms, 270 three-phonon q-points): 4.4 min on 16 vCPUs (AMD EPYC).", "Together these used 7.1 vCPU-hours and 23 s of an H100."]}}